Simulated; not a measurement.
{"formula": "LaIr2Zn5", "space_group": "Immm", "property": "optical response and colour of a metal", "method": {"name": "r²SCAN", "program": "dft", "known_error": "In our tests on 21 metals, its reflectance near 633 nm missed the measured one by 4 percentage points in the median, but by 19 to 28 in copper, TiN and AuAl₂, and in an earlier test by 38 in VN."}, "notes": ["The spectrum is that of independent particles, without local fields or spin–orbit coupling. The free electrons' damping isn't calculated, but taken as 0.1 eV. The transitions between bands are smeared by 0.1 eV, and their lifetimes, which would smooth peaks and dips, are left out.", "A reflectance is a flat surface's at normal incidence, and the colour is that of its mirror reflection in daylight. They and ε are means over polarisations. The film is free-standing and has that mean ε, and the sunlight is AM1.5G. The sphere is far smaller than the wavelength, and a value for a range is a mean over photon energy.", "r²SCAN misplaces the f levels of La, so the transitions from or to them are unreliable.", "The lowest plasmon is taken as the first energy at which ε₁ rises through zero with an ε₂ under 2, or under 5 if that zero is sharp. The strongest peak of energy loss can lie far higher. Over 8 eV ε₁ often grazes zero, so the plasmon can be many eV wide, and another zero could have counted. Its energy hasn't been tested against measurement."], "values": {"unscreened_plasma_energy_of_free_electrons_eV": 4.56, "least_unscreened_plasma_energy_over_polarisations_eV": 3.85, "polarisation_of_plasmon_and_onset": "along a", "lowest_plasmon_eV": 14.1, "interband_onset_eV": null, "reflectance_percent": {"450 nm": 56, "550 nm": 62, "633 nm": 67, "650 nm": 68}, "permittivity_at_633_nm": {"ε1": -11, "ε2": 17}, "interband_ε2": {"0.5 eV": 88, "0.75 eV": 65, "1 eV": 50, "1.25 eV": 34, "1.5 eV": 28, "2 eV": 16, "3 eV": 8.7, "5 eV": 6.4}, "plasmonic_quality_−ε1/ε2_at_633_nm": 0.64, "colour_CIELAB": {"L*": 83, "a*": 0, "b*": 6, "C*": 6}, "sunlight_absorbed_by_an_opaque_piece_percent": 33, "daylight_through_a_10_nm_film_percent": 27, "width_of_hyperbolic_range_eV": 0.0, "absorption_of_a_small_sphere_in_water_um2_per_um3": {"400 to 700 nm": 21, "700 to 1350 nm": 3.9}, "mean_interband_ε2_from_800_to_2500_nm": 50}, "structure": {"cell": {"a": 4.059, "b": 7.485, "c": 9.44}, "sites": [["La", "2a", 0, 0, 0], ["Ir", "4j", 0.5, 0, 0.2402], ["Zn", "2d", 0.5, 0, 0.5], ["Zn", "8l", 0, 0.1796, 0.339]], "relaxed_in": "r²SCAN", "starting_structure": "a calculated one from the Alexandria database"}, "ground_state": {"method": "r²SCAN", "program": "dft", "energy_above_hull_meV_per_atom": 72, "magnetic_order": "none"}, "notes_on_the_results": {"notes": ["The free electrons' plasma energy is 4.56 eV (5.2 along a, 3.9 along b and 4.6 along c). The plasmon is given for light polarised along a, where the crystal conducts best. That polarisation's ε₁ first rises through zero at 6.42 eV, but with an ε₂ of 4.1 that is too damped to count as a plasmon. With such a loss a zero counts only if its width is under a fifth of its energy, and this one's width is more than that energy. The lowest zero that is sharp, or has little loss, is the plasmon at 14.10 eV.", "Up to 8 eV, the mean ε₂ of the transitions between bands has a local peak of 5.5 at 7.5 eV. For light polarised along a, the ε₂ of the transitions between bands is already over 1 at 0.3 eV, the lowest energy that is looked at, so no onset is given. A clear window, in which it stays under 1 just above the plasmon, is looked for only where the plasmon lies under 5 eV.", "At 633 nm, depending on the polarisation, it reflects 63% along a, 66% along b and 72% along c, a contrast of 8 points by the unrounded values.", "The absorption of a small sphere of it in water has no strong, clear peak between 0.5 and 5 eV, but rises to 81 μm² per μm³ by 5 eV. The sphere's plasmon needs ε₁ near −3.5 and a small ε₂.", "From 6.43 eV to 7.46 eV, ε₁ is negative for one polarisation and positive for another, and that is the widest of several such stretches. But to count as hyperbolic it has to be larger in size than ε₂ in both, and no such range is 0.05 eV wide. Within that stretch it comes nearest at 6.88 eV, where ε is 0.74 + 4.7i along a, −0.04 + 3.8i along b and −1.0 + 4.9i along c."]}, "run_times": {"this_property": ["r²SCAN single point with independent-particle optics (8 atoms, 432 k-points, 216-point k-mesh for the optics, 119 bands, k·p interpolation between the k-points): 1.7 min on 4 vCPUs (AMD EPYC)."]}}